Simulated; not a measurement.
{"material": "amorphous SiO₂/largely crystalline HfO₂ with an oxide layer of Nb", "family": "dipole layers between amorphous silica and largely crystalline hafnia", "design": {"dopant": "Nb", "codopant": null, "share": 50}, "added_cations_1e14_per_cm2": {"Nb": 7.26}, "method": "Learned potentials made this structure. NEP89 quenched the two films, and PET-MAD relaxed them, and then, with every mass set to 25 u, melted the middle of the stack at 5000 K, held it at 3200 K for 4.5 ps, cooled it to 1400 K in 9 ps and then to 100 K, and relaxed it. r²SCAN at 500 eV (PAW, Γ point, dipole correction) then relaxed it for up to 12 steps, towards 0.12 eV/Å. Atoms tagged 0 stayed where the potentials put them, and those tagged 2 moved as one body. The undoped stacks' and crystalline oxides' values were calculated beforehand in the DFT code, with the same PAW files. A threshold shift is the vacuum step of a blank, which is the same stack with a layer of HfO₂, less this stack's.", "check_against_measurements": "This method missed its check: for six elements, differences between mean shifts were 0.32 V off, where 0.25 was allowed and predicting no change gives 0.44. That supports a large change's direction, and not its size. The other quantities are unchecked. No measured shift was compared for Nb.", "limits": "There is no silicon channel, gate metal or fixed charge, and the layer was put at the interface by hand. The potentials have no explicit long-range electrostatics. PET-MAD's energies favour large dipoles more than r²SCAN's do, so it probably exaggerates differences between layers. The slab's free faces can set its gap. The melt's height is fixed by an assumed volume for each oxide, which the added thickness mostly repeats.", "note": "This is one small glass. Its step scatters from glass to glass by 0.6 to 1.2 V, depending on the layer, so only the mean of many is a prediction. A state's shares are as the DFT code divides it among the atoms, and another division would give other shares.", "zero_of_the_shifts": "The blank only adds HfO₂ to HfO₂, which should shift nothing, yet its vacuum step lies 0.26 ± 0.05 V from that of the stack with no layer, for an unknown cause. So the zero of these shifts is unsure by about that much, and those from the blank were mostly more negative than the measured ones. This layer's mean shift is negative from the blank and positive from the stack with no layer, so the calculation doesn't show which way it moves a threshold.", "threshold_shift_of_all_cells_V": {"mean": -0.194, "standard_error": 0.054, "cells": 128, "mean_from_the_stack_with_no_layer": 0.071}, "r2SCAN": {"vacuum_step_hafnia_less_silica_eV": -1.39, "slab_gap_eV": 2.857, "highest_filled_state_shares": {"Si": 0.0, "O": 0.95, "Hf": 0.05, "Nb": 0.0}, "lowest_empty_state_shares": {"Si": 0.01, "O": 0.31, "Hf": 0.04, "Nb": 0.64}, "threshold_shift_V": -0.006, "largest_force_left_eV_per_angstrom": 0.104, "dopants": {"Nb": {"effective_coordination_number": 4.78, "oxygen_bond_angstrom": 1.922, "share_of_its_oxygens_on_Si": 0.34, "share_of_its_oxygens_on_Hf": 0.56}}, "Si_O_Si_bridges": 41, "oxygens_on_one_Si": 15, "O_O_bonds": 0}, "structure_from_the_learned_potentials": {"cell_angstrom": [10.5, 10.5, 30.0], "elements": "Si O O Si O O O O O O O O O O Si O O O O Si O Si O Si O O O Si O O Si O Si Si O O O O O Si O O Si Si Si Si Si O O O O O O Si Si O O O Si Si Si Si O O O O O O Si Si O O O O Hf O O Hf Hf O O Hf O O O O O Hf Hf O O Hf Hf O O Hf O O O O O Hf O O O Hf Hf Hf O O Hf O O O Hf O O O O O O O O Hf O Hf Hf Hf Hf O O O O O O O O Hf Hf Hf Hf O O O O O O Nb Nb Nb Nb O Nb O Nb O O O O O O O Nb O O O O O O Nb O O", "tags": "1001111100110100100000001010110110011001000101000001100100111100111110012212212222211111122211212111212122211212122211221122112121112212122211111111111111111111111111111111", "positions_angstrom": [[5.632, 5.203, 10.038], [6.033, 1.217, 6.48], [3.886, 8.082, 8.796], [7.577, 8.595, 17.12], [3.139, 0.324, 12.402], [0.559, 9.545, 11.774], [9.973, 0.612, 10.044], [6.758, 4.137, 10.464], [4.447, 2.524, 8.206], [1.002, 2.716, 5.443], [3.233, 2.946, 12.518], [9.225, 0.447, 12.753], [8.086, 0.843, 8.166], [1.621, 7.905, 10.015], [3.244, 1.565, 8.736], [6.092, 9.52, 8.012], [0.337, 6.859, 12.043], [9.304, 9.105, 8.215], [6.905, 5.936, 6.208], [1.547, 9.244, 6.047], [5.449, 5.414, 8.459], [9.769, 4.477, 8.676], [0.288, 3.91, 7.575], [2.596, 6.413, 6.17], [7.076, 8.664, 15.565], [10.462, 9.365, 5.768], [1.697, 8.423, 15.118], [6.982, 0.121, 7.182], [2.652, 5.437, 12.654], [0.671, 6.744, 17.141], [2.14, 1.703, 6.058], [8.975, 4.803, 11.82], [3.834, 4.408, 12.241], [4.805, 9.402, 8.983], [7.857, 9.764, 6.114], [9.037, 3.352, 9.6], [8.57, 7.21, 10.849], [8.753, 5.523, 7.985], [1.642, 5.239, 5.572], [2.535, 1.682, 11.798], [5.622, 3.816, 6.307], [9.032, 7.354, 6.151], [8.516, 5.862, 6.421], [7.936, 1.33, 13.361], [4.952, 2.414, 6.656], [10.344, 0.493, 11.633], [9.152, 8.893, 6.579], [4.192, 6.049, 6.15], [2.104, 0.169, 5.506], [2.278, 7.878, 5.465], [9.487, 4.816, 5.56], [2.834, 1.883, 10.226], [7.905, 9.674, 10.352], [5.515, 5.344, 6.823], [2.284, 7.912, 8.547], [5.386, 9.262, 10.492], [2.138, 6.531, 7.725], [2.01, 1.713, 7.694], [8.84, 10.322, 9.211], [1.247, 8.142, 11.549], [9.695, 6.082, 11.111], [8.195, 3.605, 11.001], [3.814, 0.082, 8.574], [1.738, 9.137, 7.65], [10.46, 5.486, 9.798], [0.924, 1.664, 11.964], [4.244, 4.688, 10.709], [4.785, 9.27, 14.398], [6.39, 9.213, 14.188], [0.465, 4.179, 5.985], [3.65, 2.209, 5.708], [5.083, 4.664, 13.245], [7.248, 10.138, 24.491], [2.0, 3.127, 24.508], [7.218, 8.524, 20.385], [2.0, 10.132, 24.496], [4.443, 6.624, 24.557], [10.112, 10.354, 18.956], [5.872, 3.128, 23.016], [9.687, 3.131, 24.554], [7.247, 3.135, 24.484], [0.627, 10.133, 23.024], [9.689, 6.634, 24.548], [3.344, 2.925, 20.397], [0.646, 5.553, 14.728], [8.489, 10.358, 20.166], [0.791, 3.237, 20.864], [4.79, 3.178, 19.025], [7.345, 4.814, 20.481], [1.999, 6.634, 24.506], [4.443, 3.122, 24.552], [0.629, 3.134, 23.033], [2.18, 4.708, 20.392], [7.295, 3.176, 16.522], [10.012, 4.882, 22.739], [4.822, 10.44, 18.087], [2.036, 8.38, 22.544], [0.671, 10.379, 20.805], [3.793, 5.006, 18.986], [8.955, 1.694, 18.243], [7.284, 8.382, 22.539], [10.389, 6.745, 19.153], [10.01, 8.384, 22.733], [1.054, 6.419, 20.744], [2.039, 4.885, 22.551], [8.542, 8.383, 24.121], [3.292, 1.375, 24.129], [7.262, 1.36, 20.454], [6.436, 6.65, 20.786], [7.286, 4.89, 22.535], [2.201, 1.15, 20.448], [4.442, 10.125, 24.555], [3.606, 1.921, 17.742], [9.689, 10.133, 24.547], [8.539, 1.382, 24.118], [7.282, 1.383, 22.533], [8.636, 1.376, 14.942], [8.524, 2.964, 20.523], [10.011, 1.386, 22.734], [4.756, 1.376, 22.733], [6.396, 8.887, 18.327], [6.562, 4.439, 18.631], [4.761, 4.879, 22.742], [3.291, 8.374, 24.13], [5.966, 3.218, 20.849], [4.022, 5.813, 17.077], [8.539, 4.882, 24.121], [2.984, 9.837, 14.088], [5.873, 10.128, 23.022], [3.185, 7.517, 17.739], [2.398, 1.057, 15.007], [9.004, 7.938, 19.874], [2.035, 1.387, 22.545], [4.759, 8.376, 22.739], [9.114, 5.236, 19.743], [7.249, 6.634, 24.5], [3.492, 6.445, 15.084], [0.63, 6.633, 23.03], [5.878, 6.629, 23.027], [3.294, 4.876, 24.135], [9.981, 3.288, 19.161], [3.556, 10.494, 19.631], [6.878, 0.071, 13.497], [0.976, 4.708, 18.748], [6.087, 10.147, 20.938], [5.91, 6.398, 17.071], [5.982, 1.489, 18.891], [7.83, 1.4, 16.616], [1.815, 8.575, 17.086], [1.946, 1.441, 16.759], [7.456, 5.32, 17.044], [9.362, 4.558, 17.335], [0.676, 4.866, 16.52], [5.986, 6.659, 10.638], [2.08, 6.586, 14.007], [7.386, 5.272, 15.131], [6.66, 2.431, 13.976], [3.297, 9.908, 16.842], [8.297, 7.104, 17.368], [2.461, 4.607, 16.601], [2.426, 8.137, 12.711], [0.703, 2.812, 16.519], [6.921, 8.221, 11.126], [0.814, 10.419, 17.008], [0.937, 1.582, 18.886], [6.195, 0.543, 16.541], [6.721, 8.125, 12.983], [0.759, 8.646, 18.707], [4.912, 4.061, 16.167], [6.064, 3.964, 14.718], [8.651, 9.798, 17.372], [8.013, 2.354, 11.981]]}, "structure_after_r2SCAN": {"cell_angstrom": [10.5, 10.5, 30.0], "elements": "Si O O Si O O O O O O O O O O Si O O O O Si O Si O Si O O O Si O O Si O Si Si O O O O O Si O O Si Si Si Si Si O O O O O O Si Si O O O Si Si Si Si O O O O O O Si Si O O O O Hf O O Hf Hf O O Hf O O O O O Hf Hf O O Hf Hf O O Hf O O O O O Hf O O O Hf Hf Hf O O Hf O O O Hf O O O O O O O O Hf O Hf Hf Hf Hf O O O O O O O O Hf Hf Hf Hf O O O O O O Nb Nb Nb Nb O Nb O Nb O O O O O O O Nb O O O O O O Nb O O", "tags": "1001111100110100100000001010110110011001000101000001100100111100111110012212212222211111122211212111212122211212122211221122112121112212122211111111111111111111111111111111", "positions_angstrom": [[5.616, 5.235, 10.037], [6.033, 1.217, 6.48], [3.886, 8.082, 8.796], [7.497, 8.812, 16.978], [3.118, 0.366, 12.352], [0.531, 9.606, 11.757], [9.991, 0.646, 10.0], [6.752, 4.191, 10.47], [4.447, 2.524, 8.206], [1.002, 2.716, 5.443], [3.174, 2.988, 12.498], [9.177, 0.49, 12.685], [8.086, 0.843, 8.166], [1.577, 7.944, 9.98], [3.244, 1.565, 8.736], [6.092, 9.52, 8.012], [0.322, 6.938, 12.006], [9.304, 9.105, 8.215], [6.905, 5.936, 6.208], [1.547, 9.244, 6.047], [5.449, 5.414, 8.459], [9.769, 4.477, 8.676], [0.288, 3.91, 7.575], [2.596, 6.413, 6.17], [7.079, 8.878, 15.419], [10.462, 9.365, 5.768], [1.61, 8.584, 14.964], [6.982, 0.121, 7.182], [2.581, 5.483, 12.59], [0.633, 7.042, 16.973], [2.14, 1.703, 6.058], [8.992, 4.862, 11.805], [3.764, 4.444, 12.216], [4.805, 9.402, 8.983], [7.857, 9.764, 6.114], [9.024, 3.371, 9.602], [8.58, 7.229, 10.748], [8.753, 5.523, 7.985], [1.642, 5.239, 5.572], [2.496, 1.72, 11.772], [5.622, 3.816, 6.307], [9.032, 7.354, 6.151], [8.516, 5.862, 6.421], [7.908, 1.405, 13.277], [4.952, 2.414, 6.656], [10.324, 0.55, 11.596], [9.152, 8.893, 6.579], [4.192, 6.049, 6.15], [2.104, 0.169, 5.506], [2.278, 7.878, 5.465], [9.487, 4.816, 5.56], [2.804, 1.918, 10.206], [7.92, 9.716, 10.35], [5.515, 5.344, 6.823], [2.284, 7.912, 8.547], [5.393, 9.287, 10.486], [2.138, 6.531, 7.725], [2.01, 1.713, 7.694], [8.855, 10.335, 9.195], [1.223, 8.22, 11.501], [9.709, 6.127, 11.067], [8.193, 3.682, 10.988], [3.814, 0.082, 8.574], [1.738, 9.137, 7.65], [10.484, 5.485, 9.783], [0.885, 1.726, 11.94], [4.23, 4.709, 10.704], [4.768, 9.33, 14.248], [6.361, 9.327, 14.042], [0.465, 4.179, 5.985], [3.65, 2.209, 5.708], [4.945, 4.696, 13.299], [7.114, 10.468, 24.238], [1.866, 3.457, 24.255], [7.082, 8.853, 20.173], [1.866, 10.461, 24.243], [4.309, 6.954, 24.304], [9.979, 10.614, 18.816], [5.738, 3.457, 22.764], [9.553, 3.461, 24.301], [7.113, 3.464, 24.231], [0.493, 10.462, 22.771], [9.555, 6.964, 24.295], [3.202, 3.216, 19.958], [0.592, 5.799, 14.609], [8.348, 10.669, 20.018], [0.697, 3.532, 20.631], [4.678, 3.497, 18.586], [7.196, 5.129, 20.261], [1.865, 6.964, 24.254], [4.309, 3.452, 24.299], [0.495, 3.463, 22.78], [2.093, 5.032, 20.141], [7.263, 3.377, 16.381], [9.878, 5.212, 22.486], [4.657, 10.679, 17.814], [1.902, 8.709, 22.291], [0.546, 10.703, 20.584], [3.744, 5.396, 18.822], [8.788, 1.954, 18.127], [7.15, 8.711, 22.286], [10.219, 7.036, 18.914], [9.876, 8.713, 22.48], [0.909, 6.711, 20.486], [1.905, 5.214, 22.298], [8.408, 8.712, 23.868], [3.158, 1.704, 23.876], [7.103, 1.691, 20.186], [6.3, 6.97, 20.549], [7.152, 5.219, 22.282], [2.067, 1.494, 20.184], [4.308, 10.454, 24.302], [3.49, 2.139, 17.376], [9.555, 10.462, 24.294], [8.405, 1.712, 23.865], [7.148, 1.712, 22.28], [8.605, 1.497, 14.84], [8.389, 3.285, 20.347], [9.877, 1.715, 22.481], [4.622, 1.705, 22.48], [6.288, 9.149, 18.125], [6.498, 4.74, 18.391], [4.627, 5.208, 22.489], [3.157, 8.704, 23.877], [5.824, 3.534, 20.562], [4.0, 6.217, 16.939], [8.405, 5.212, 23.868], [2.969, 9.974, 14.096], [5.739, 10.458, 22.769], [3.178, 7.929, 17.591], [2.24, 1.313, 14.731], [8.87, 8.282, 19.632], [1.902, 1.716, 22.292], [4.625, 8.706, 22.486], [8.977, 5.531, 19.538], [7.115, 6.963, 24.247], [3.526, 6.681, 14.93], [0.496, 6.962, 22.777], [5.744, 6.958, 22.774], [3.16, 5.205, 23.882], [9.845, 3.573, 18.999], [3.345, 10.777, 19.298], [6.798, 0.199, 13.349], [0.868, 4.973, 18.527], [5.925, 10.482, 20.671], [5.895, 6.753, 16.851], [5.814, 1.771, 18.605], [7.725, 1.56, 16.47], [1.672, 8.808, 16.924], [1.831, 1.668, 16.475], [7.386, 5.567, 16.849], [9.283, 4.853, 17.135], [0.643, 5.077, 16.366], [5.96, 6.688, 10.636], [2.077, 6.732, 13.874], [7.226, 5.415, 14.946], [6.594, 2.542, 13.94], [3.211, 10.176, 16.42], [8.273, 7.351, 17.225], [2.437, 4.944, 16.495], [2.45, 8.222, 12.603], [0.627, 3.097, 16.242], [6.937, 8.242, 11.075], [0.738, 10.623, 16.805], [0.79, 1.871, 18.635], [6.075, 0.764, 16.306], [6.782, 8.192, 12.926], [0.64, 8.921, 18.551], [4.906, 4.27, 16.35], [5.962, 4.017, 14.742], [8.526, 10.069, 17.223], [7.995, 2.446, 11.97]]}, "run_times": ["melt and quench of 2 cells with the learned potential PET-MAD, 64 runs (172 atoms): 2,460 to 5,323 s each on 4 vCPUs (AMD EPYC, Intel Xeon).", "r²SCAN relaxation, 128 runs (172 atoms): 103 to 619 s each on 16 vCPUs (AMD EPYC, Intel Xeon).", "HSE06 single point, 4 runs (172 atoms): 422 to 573 s each on 16 vCPUs (AMD EPYC)."]}